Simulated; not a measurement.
{"formula": "C10H8CdN6S2", "space_group": "Cmce", "property": "point defect", "of": {"defect": "S vacancy"}, "method": {"name": "HSE06 supercell at one k-point, with the atoms held where r²SCAN+rVV10 left them after a search in PBEsol, and corrected for its size", "program": "VASP 6.6.1, with our DFT code for the band gap and the permittivities, and pydefect 0.10.1 for the correction", "known_error": "Seven anion vacancies' levels were 0.5 eV from measured ones on average."}, "notes": ["Charges from +2 to −2 were calculated, in a supercell of 108 atoms whose images lie 10.0 Å apart. There, at one mean-value k-point, away from Γ, VASP relaxed seven defect structures with PBEsol, and then, with r²SCAN+rVV10, the best at each charge that the defect held. A relaxation stops, often at its first step in the second functional, once it is predicted to gain under 4 meV more in the first or 8 meV in the second, and that gain is counted. One that runs out of steps may have up to 50 meV left. The size correction (after Kumagai and Oba) uses a static permittivity of 3.8 to 5.2 by axis.", "VASP then ran HSE06 on one of the defect's structures and on the perfect cell, with the atoms held. Those are the states that were stable in r²SCAN or might become so, and the hybrid hasn't tested any other charge. The valence-band top is the perfect cell's highest level, moved by r²SCAN's step from its k-point to the true top, and the gap of 3.2 eV is HSE06's by our DFT code.", "The remaining notes are on the crystal's structure and ground state.", "The gap in r²SCAN+rVV10 is typically 20 to 30% too narrow, by our tests."], "caution": "Some of these results are doubtful; see the notes after them.", "values": {"host_band_gap_eV": 3.15, "stable_charges": [0], "transition_levels": []}, "structure": {"cell": {"a": 9.979, "b": 14.988, "c": 8.576}, "sites": [["Cd", "4a", 0, 0, 0], ["C", "8e", 0.25, 0.0363, 0.25], ["C", "8e", 0.25, 0.2147, 0.25], ["C", "8f", 0, 0.1217, 0.6983], ["C", "16g", 0.1719, 0.1665, 0.1468], ["N", "8f", 0, 0.1167, 0.8363], ["N", "16g", 0.1687, 0.0772, 0.1501], ["H", "8e", 0.25, 0.2868, 0.25], ["H", "8e", 0.25, 0.4639, 0.25], ["H", "16g", 0.1102, 0.1991, 0.0596], ["S", "8f", 0, 0.1307, 0.5114]], "relaxed_in": "r²SCAN+rVV10", "starting_structure": "a measured one from the Crystallography Open Database"}, "ground_state": {"method": "r²SCAN+rVV10", "program": "our DFT code", "energy_above_hull_meV_per_atom": 245, "magnetic_order": "none"}, "notes_on_the_results": {"notes": ["The defect is neutral at every Fermi level, with no level found in the gap. No positive state was found to be stable in the gap. No negative state was found to be stable in the gap.", "Counting from the valence-band top, the study from r²SCAN+rVV10's energies, in the same gap, has no level in the gap.", "At a charge of 0, its nearest C (at first 1.61 Å away) moves about 0.05 Å inwards.", "HSE06 often makes so wide a gap too narrow, by a few tenths of an eV or, in the widest, by over 2 eV, so levels may lie further from one edge or both than is given, and one just inside the true gap may be missed.", "The remaining notes are on the crystal's structure and ground state.", "Its volume ends 6% smaller than in the measured structure from which it began. The calculation leaves out thermal and zero-point expansion."]}, "run_times": {"this_property": ["Our DFT code, r²SCAN single point (54 atoms, 16 k-points): 23 s on 4 vCPUs (AMD EPYC).", "Our DFT code, r²SCAN single point (54 atoms, 72 k-points): 13 s on 16 vCPUs (AMD EPYC).", "Our DFT code, r²SCAN single point with band energies, 3 runs (54 atoms, 16 k-points): from 12 s (bands at 14 k-points) to 21 s (bands at 59 k-points) on 16 vCPUs (AMD EPYC), summing to 50 s.", "Our DFT code, HSE06 single point with band energies (54 atoms, 3×3×3 k-mesh, bands at 4 k-points): 5.0 min on 32 vCPUs (Intel Xeon).", "Our DFT code, r²SCAN single point with band energies (54 atoms, 36 k-points, bands at 4 k-points): 11 s on 16 vCPUs (AMD EPYC).", "Our DFT code, r²SCAN DFPT Γ-point phonons, permittivity and Born charges with their ground state (54 atoms, 36 k-points, further k-points of its own for the field's response): 1.7 min on 16 vCPUs (AMD EPYC).", "pydefect, finite-size charge corrections, 6 runs: 2 to 3 s each on 4 vCPUs (AMD EPYC), summing to 16 s.", "Its runs, timed or not, include those on the perfect crystal, and the semilocal search for the defect's structures."]}}